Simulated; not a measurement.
{"formula": "Fe4CoSiB2", "space_group": "I4/mcm", "property": "Bader charges", "method": {"name": "r²SCAN, with Bader's analysis of the density", "program": "our DFT code", "known_error": "In our tests on over 100 crystals, our DFT code's and VASP's mean charges of an element differed by 0.01 e in the median, and by about 0.3 e at most, in perchlorates, where our DFT code's match a calculation with all the electrons."}, "notes": ["A Bader charge is not an oxidation state: in a salt it's usually smaller, and in an alloy it also counts how the atoms share the space.", "Our own script averages the atoms' charges, and gives any maximum of the density on a bond between two like atoms of a non-metal or metalloid to those atoms.", "Electrons between the atoms, as in an electride, count as an atom's unless the density has a maximum there.", "The remaining notes are on the crystal's structure and ground state.", "r²SCAN puts the magnetic metals Cr, Fe and Co too low in energy beside many of their compounds, so one that has been made can seem unstable, most of all where that element is among its competing phases.", "r²SCAN can give a metal moments that are too large, or that the real one lacks, and can choose the wrong order."], "values": {"mean_charges_e": {"Fe": 0.34, "Co": 0.1, "Si": -0.27, "B": -0.6}, "mean_basin_volumes_Å3": {"Fe": 10.0, "Co": 9.4, "Si": 12.2, "B": 7.9}}, "structure": {"cell": {"a": 5.522, "c": 10.173}, "sites": [["Fe", "16l", 0.1661, 0.6661, 0.1396], ["Co", "4c", 0, 0, 0], ["Si", "4a", 0, 0, 0.25], ["B", "8h", 0.3792, 0.8792, 0]], "relaxed_in": "r²SCAN", "starting_structure": "a calculated one from the Materials Project"}, "ground_state": {"method": "r²SCAN", "program": "our DFT code", "energy_above_hull_meV_per_atom": 82, "magnetic_order": "ferromagnetic"}, "run_times": {"this_property": ["Our DFT code, r²SCAN single point with Bader charges (16 atoms, 600 k-points, spin-polarised): 45 s on 16 vCPUs (AMD EPYC)."]}}